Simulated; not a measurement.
{"formula": "NaU2O2Br6", "space_group": "Immm", "property": "band gap", "method": {"name": "HSE06, without phonons or spin–orbit coupling", "program": "dft", "known_error": "We have no test on such magnets, and in our tests on four magnetic dioxides of actinides HSE06 missed the measured gap by 0.3 eV on average."}, "notes": ["Whether the gap is direct is judged in the zone of the magnetic cell, which is twice as large as the crystal's primitive cell and folds its bands.", "Spin–orbit coupling, which is left out, splits a partly filled f shell, and may change this gap markedly.", "The remaining notes are on the crystal's structure and ground state.", "A partly filled 5f shell has several states in r²SCAN, and a calculation can end in one that is up to 0.1 eV per atom above the lowest, with another gap and another ranking of the magnetic orders.", "The ground state's moments on uranium are the spins alone, without the orbital moments that spin–orbit coupling brings. The real moments on uranium, and their order, may be quite different, or they may vanish.", "r²SCAN puts the filled 5f levels of uranium too high and the empty ones too low, so the real gap may be much wider than r²SCAN's, as it was by 1.5 to 2 eV in our tests of three dioxides.", "r²SCAN+rVV10 can choose the wrong magnetic order, or give one to a crystal that really has none."], "caution": "Some of these results are doubtful; see the notes after them.", "values": {"band_gap_eV": 1.41, "gap_type": "direct", "least_direct_gap_eV": 1.41, "band_gap_with_spin_orbit_eV": null}, "structure": {"cell": {"a": 4.107, "b": 11.948, "c": 12.91}, "sites": [["Na", "2a", 0, 0, 0], ["U", "4h", 0, 0.1812, 0.5], ["O", "4g", 0, 0.3218, 0], ["Br", "4i", 0, 0, 0.3546], ["Br", "8l", 0, 0.3485, 0.3546]], "relaxed_in": "r²SCAN+rVV10", "starting_structure": "a calculated one, made by putting other elements into a structure from the Materials Project or the Crystallography Open Database and relaxing it with the learned potential PET-OMat"}, "ground_state": {"method": "r²SCAN+rVV10", "program": "dft", "energy_above_hull_meV_per_atom": 23, "band_gap_eV": 0.48, "band_gap_with_spin_orbit_eV": 0.44, "magnetic_order": "antiferromagnetic"}, "notes_on_the_results": {"notes": ["HSE06's state is the lower of two that were found with the d or f orbitals filled differently, by 5 meV per atom.", "HSE06 with spin–orbit coupling isn't set up here for magnets. The change that the coupling makes in r²SCAN+rVV10 would leave a gap of 1.37 eV, but what it does to this partly filled shell there needn't hold in HSE06."]}, "run_times": {"this_property": ["HSE06 single point with band energies (22 atoms, 12 k-points, bands at 3 k-points, spin-polarised): 5.1 min on 16 vCPUs (AMD EPYC).", "HSE06 single point with band energies (22 atoms, 12 k-points, bands at 3 k-points, spin-polarised): 6.3 min on 32 vCPUs (Intel Xeon).", "PBEsol+U single point, 2 runs (22 atoms, 9 k-points, spin-polarised): 33 to 35 s each on 4 vCPUs.", "PBEsol+U search for the lowest filling of the orbitals (22 atoms, 9 k-points, spin-polarised, light settings): 5.5 min on 4 vCPUs (AMD EPYC).", "Together these used 5.1 vCPU-hours."]}}